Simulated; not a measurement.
{"reaction": "SeMe(CF3) → SeMe + CF3", "what": "Loss of CF3 from methyl(trifluoromethyl)selenium as a radical, in the gas", "ligands": {"Me": "methyl", "CF3": "trifluoromethyl"}, "about": "Each species is calculated as one uncharged molecule in vacuum, in its lowest form found, whatever its form in a real solid, liquid or vapour. Molecules are chosen to fill series, and some have never been made.", "series": ["Loss of CF3 from MMe(CF3) as a radical, in the gas", "Loss of X from SeMeX as a radical, in the gas", "Loss of CF3 from Se(CF3)Z as a radical, in the gas"], "method": {"program": "The DFT code, in Gaussian basis sets, with all electrons and scalar relativity (X2C).", "structures": "Shapes, conformers and spins were searched with the learned potential OrbMol-v2. The lowest few of each spin were then relaxed in PBE0-D3(BJ), which also gave the harmonic vibrations. That used x2c-TZVPPall on C and H, and the energies' basis on other atoms.", "energies": "Single points on those structures, each with a search for lower electronic states, in x2c-TZVPPall (quadruple zeta from K on) with added diffuse functions, and with no counterpoise correction. Open shells are unrestricted, and so is a singlet where that lowers it. Each species has the spin that is lowest in ωB97M-V, which is the main method. ωB97M(2) is a double hybrid.", "CCSD(T)": "On restricted Hartree–Fock orbitals, in x2c-TZVPPall, plus MP2's change on going to x2c-QZVPPall with added diffuse functions. Hf to Hg instead have cc-pwCVTZ-PP and cc-pwCVQZ-PP, with core potentials. The valence is correlated, with any shells just under it, and the rest is frozen. It isn't extrapolated to a complete basis.", "thermal_terms": "An ideal gas at 1 bar, of rigid rotors with PBE0-D3(BJ)'s unscaled harmonic vibrations. The entropy of modes under about 100 cm⁻¹ is damped by Grimme's formula. Only one conformer counts, so entropies and free energies of floppy molecules are rough. All the methods share these terms, and the spin–orbit shift.", "charges_and_bond_orders": "Intrinsic charges and spin populations come from the DFT code's own form of intrinsic atomic orbitals, and bond orders are Wiberg–Mayer indices in similar orbitals.", "spin_orbit_coupling": "Only degenerate radicals' first-order lowering is counted, from their PBE0 orbitals, or for a free atom from the DFT code's built-in PBE atom."}, "check_against_measurements": "On 36 measured main-group bond enthalpies (nearly all to H, halogens or alkyls, and none of them to Ga or In), ωB97M-V is off by a mean of 10 kJ/mol (3.1%), and passes the marks that were set beforehand. Its changes between like molecules are 18% off, and 40 of the 40 clear ones have the right sign. The other methods' mean errors are PBE0-D3(BJ) 4.7% on 39, r²SCAN-D4 5.4% on 39, ωB97M(2) 3.3%, CCSD(T) 3.3% on 38. Cases that the two ωB97M functionals were probably fitted to don't count for those.", "check_of_the_search": "Of 139 random reactions that were searched again, with 2.5 times the effort and other random starts, 0 of 263 species and 2 of 32 saddles came out over 4 kJ/mol lower. The largest fall in a barrier was 41 kJ/mol (13%). The reaction enthalpies moved by a mean of 0.1 kJ/mol (0.04%). That leaves out 1 whose repeat hadn't ended.", "products_less_reactants": {"enthalpy_at_298_K_kJ_per_mol": {"ωB97M-V": 271.4, "PBE0-D3(BJ)": 258.6, "r²SCAN-D4": 254.7, "ωB97M(2)": 275.5, "CCSD(T)": 271.2}, "agreement": "The 5 values agree on its sign. They span 21 kJ/mol, or 8% of ωB97M-V's.", "its_parts_kJ_per_mol": {"ωB97M-V electronic energy": 291.5, "spin–orbit shift": -10.4, "PBE0-D3(BJ) zero-point energy": -11.4, "heating to 298 K": 1.7}, "PBE0-D3(BJ)_entropy_at_298_K_J_per_mol_K": 165, "ωB97M-V_Gibbs_energy_at_1_bar_kJ_per_mol": {"298 K": 222, "500 K": 188, "700 K": 154}, "D3(BJ)_dispersion's_part_of_PBE0's_value_kJ_per_mol": 7.0}, "the_broken_bond_in_PBE0-D3(BJ)": {"ligand": "CF3", "distances_Å": {"Se–C": 1.949}, "bond_order": 0.96, "relaxed_force_constant_N_per_m": 260, "ligand's_intrinsic_charge_e": -0.13, "ligand's_Bader_charge_e": -0.25, "electronic_energy_to_part_the_unrelaxed_fragments_kJ_per_mol": 291, "their_relaxation_afterwards_kJ_per_mol": {"the rest": 0, "the ligand": -13}}, "ceilings_on_the_rate": {"method": "A rough ceiling, as no path was searched: the equilibrium constant, times the rate at which the two products would rejoin if every collision of hard spheres 5 Å across did so, and at most kT/h. A barrier to rejoining, a change of spin or the need to line up makes the real rate lower, perhaps by powers of ten. It's the forward rate alone, in the high-pressure limit, so a small molecule at a reactor's pressure can be far slower, and a surface far faster. The rates aren't checked against measurements, and an error of 10 kJ/mol changes one 8-fold at 300 °C. The methods share their entropies, whose error can be tenfold too, and isn't in the spread.", "200 °C": {"log10_of_the_rate_per_s": {"ωB97M-V": -11.5, "PBE0-D3(BJ)": -10.1, "r²SCAN-D4": -9.6, "ωB97M(2)": -11.9, "CCSD(T)": -11.4}, "spread_across_methods_in_powers_of_ten": 2.3, "in_ωB97M-V": {"set_by": "the products' parting", "ΔH_kJ_per_mol": 270, "log10_of_the_prefactor_of_exp(−ΔH/RT)_per_s": 18.3}}, "300 °C": {"log10_of_the_rate_per_s": {"ωB97M-V": -6.3, "PBE0-D3(BJ)": -5.1, "r²SCAN-D4": -4.7, "ωB97M(2)": -6.6, "CCSD(T)": -6.2}, "spread_across_methods_in_powers_of_ten": 1.9, "in_ωB97M-V": {"set_by": "the products' parting", "ΔH_kJ_per_mol": 269, "log10_of_the_prefactor_of_exp(−ΔH/RT)_per_s": 18.2}}, "400 °C": {"log10_of_the_rate_per_s": {"ωB97M-V": -2.6, "PBE0-D3(BJ)": -1.6, "r²SCAN-D4": -1.3, "ωB97M(2)": -2.9, "CCSD(T)": -2.6}, "spread_across_methods_in_powers_of_ten": 1.6, "in_ωB97M-V": {"set_by": "the products' parting", "ΔH_kJ_per_mol": 268, "log10_of_the_prefactor_of_exp(−ΔH/RT)_per_s": 18.2}}}, "species": [{"species": "SeMe(CF3)", "name": "methyl(trifluoromethyl)selenium", "formula": "C2H3F3Se", "spin": "singlet", "starts_relaxed": {"by the learned potential": 16, "by DFT, until clearly higher": 2}, "in_PBE0-D3(BJ)": {"bonds_to_the_centre": [{"ligand": "Me", "count": 1, "distances_Å": {"Se–C": 1.941}, "bond_order": 1.01, "relaxed_force_constant_N_per_m": 261, "ligand's_intrinsic_charge_e": -0.03}, {"ligand": "CF3", "count": 1, "distances_Å": {"Se–C": 1.949}, "bond_order": 0.96, "relaxed_force_constant_N_per_m": 260, "ligand's_intrinsic_charge_e": -0.13}], "angles_degrees": {"C–Se–C": [95]}, "centre's_charge_e": {"intrinsic": 0.16, "Bader": 0.28}, "dipole_moment_D": 2.25, "highest_filled_level_eV": -7.07, "orbital_gap_eV": 6.42, "zero_point_energy_kJ_per_mol": 136.0, "entropy_at_298_K_J_per_mol_K": 353, "strongest_harmonic_infrared_bands_[cm⁻¹,km/mol]": [[753, 15], [928, 18], [1124, 399], [1158, 231], [1188, 226]], "atoms_Å": "Se 0.000 0.000 0.000; C 1.793 0.361 0.649; H 2.307 -0.572 0.867; H 2.299 0.879 -0.162; H 1.751 1.003 1.525; F -1.875 -1.267 1.453; C -0.609 -0.891 1.624; F 0.110 -1.979 1.913; F -0.554 -0.099 2.698"}}, {"species": "SeMe", "name": "methylselenium", "formula": "CH3Se", "spin": "doublet", "⟨S²⟩_in_ωB97M-V": 0.753, "starts_relaxed": {"by the learned potential": 16, "by DFT, until clearly higher": 3}, "in_PBE0-D3(BJ)": {"bonds_to_the_centre": [{"ligand": "Me", "count": 1, "distances_Å": {"Se–C": 1.932}, "bond_order": 1.06, "relaxed_force_constant_N_per_m": 264, "ligand's_intrinsic_charge_e": -0.04}], "centre's_charge_e": {"intrinsic": 0.04, "Bader": 0.06}, "centre's_intrinsic_spin_population": 0.99, "dipole_moment_D": 1.49, "highest_filled_level_eV": -6.3, "orbital_gap_eV": 2.54, "zero_point_energy_kJ_per_mol": 92.3, "entropy_at_298_K_J_per_mol_K": 254, "strongest_harmonic_infrared_bands_[cm⁻¹,km/mol]": [[520, 29], [1366, 6], [1459, 12], [3056, 5], [3144, 7]], "atoms_Å": "Se 0.000 0.000 0.000; C -0.362 -0.458 -1.841; H -1.317 -0.046 -2.160; H 0.434 0.002 -2.432; H -0.327 -1.535 -1.984"}}, {"species": "CF3", "name": "trifluoromethyl radical", "formula": "CF3", "smiles": "F[C](F)F", "spin": "doublet", "⟨S²⟩_in_ωB97M-V": 0.752}], "run_times": ["search over shapes, conformers and spins, with the learned potential OrbMol-v2, 3 runs (4 to 9 atoms): 13 to 22 s each on 4 vCPUs (AMD EPYC).", "PBE0-D3(BJ) relaxations and vibrations, in the DFT code, 3 runs (4 to 9 atoms): 25 to 193 s each on 4 vCPUs (AMD EPYC).", "single points in four functionals, with PBE0's charges and bond orders, in the DFT code, 3 runs (4 to 9 atoms): 10 to 93 s each on 4 vCPUs (AMD EPYC).", "CCSD(T) in a triple-zeta basis, and MP2 in a quadruple-zeta one, in the DFT code (9 atoms): 41 s on 16 vCPUs (Intel Xeon).", "CCSD(T) in a triple-zeta basis, and MP2 in a quadruple-zeta one, in the DFT code, 2 runs (4 to 5 atoms): 17 to 53 s each on 4 vCPUs (AMD EPYC).", "PBE0-D3(BJ) single points of the two unrelaxed fragments, in the DFT code (5 atoms): 12 s on 4 vCPUs (AMD EPYC)."]}